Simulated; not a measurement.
{"formula": "Sr3(BO3)P", "space_group": "P6_3/mmc", "property": "point defect", "of": {"defect": "O on P's site"}, "method": {"name": "r²SCAN supercell at one k-point, searched from several starting structures in PBEsol, corrected for its size, and set against HSE06's band edges", "program": "VASP 6.6.1, with our DFT code for the band edges and the permittivity, and pydefect 0.10.1 for the correction", "known_error": "This sort of defect wasn't checked systematically, but donors' levels deeper than 0.1 eV were 0.4 eV from measured ones on average, and anion vacancies' 0.6 eV; formation energies were 0.5 eV off for Schottky and Frenkel pairs, nearly all in halides, and a like calculation of neutral oxygen vacancies was 0.8 eV off."}, "notes": ["Charges from +1 to −1 were calculated, in a supercell of 64 atoms whose images lie 10.5 Å apart. There, at one mean-value k-point, away from Γ, VASP relaxed 13 defect structures with PBEsol, and then, with r²SCAN, the best at each charge that the defect held. A relaxation stops, often at its first step in the second functional, once it is predicted to gain under 4 meV more in the first or 8 meV in the second, and that gain is counted. One that runs out of steps may have up to 50 meV left. The size correction (after Kumagai and Oba) uses a static permittivity of 10.5 to 12.6 by axis.", "Aligned by the mean electrostatic potential, HSE06's valence-band top lies 0.37 eV below r²SCAN's, and its conduction-band bottom 0.03 eV below r²SCAN's, whose gap is 2.57 eV with the supercell's settings. Unless it is said below, a deep level stays put while those edges move, so its depth changes by that edge's shift.", "O₂ is taken as no richer than at 1000 K and 1 bar, and all else is at 0 K.", "The remaining notes are on the crystal's structure and ground state.", "The gap in r²SCAN is typically 20 to 30% too narrow, by our tests."], "values": {"host_band_gap_eV": 2.91, "stable_charges": [1, 0, -1], "transition_levels": [{"charges": "+1/0", "above_valence_band_eV": 1.7, "below_conduction_band_eV": 1.21}, {"charges": "0/-1", "above_valence_band_eV": 2.57, "below_conduction_band_eV": 0.34}], "formation_energy_with_fermi_level_at_valence_band_top_eV": {"+1": 0.7, "0": 2.4, "-1": 4.97}, "formation_energy_with_fermi_level_in_mid_gap_eV": 2.15, "growth_for_these_energies": {"favours_the_defect": "most", "chemical_potentials_from_elements_at_0_K_eV": {"O": -5.09, "P": -2.23}, "in_equilibrium_with": ["solid SrB₆ from the Materials Project", "solid Sr₃(BO₃)₂ from the Materials Project", "solid SrO from the Materials Project"]}, "opposite_growth": {"chemical_potentials_from_elements_at_0_K_eV": {"O": -4.55, "P": -0.53}, "in_equilibrium_with": ["solid BP from the Materials Project", "solid SrP from the Materials Project"], "adds_to_formation_energy_eV": 1.17}, "unpaired_electrons": {"+1": 0, "0": 1, "-1": 0}, "capture_of_a_carrier": {"charge_before": 0, "captures": "hole", "zero_phonon_line_eV": 1.7, "relaxation_energy_eV": 0.74, "mean_phonon_energy_meV": 36, "huang_rhys_factor": 20.7, "classical_barrier_to_nonradiative_capture_eV": 0.31, "emission_peak_if_radiative_eV": 0.96, "emission_width_at_300_K_eV": 0.5}}, "structure": {"cell": {"a": 5.262, "c": 12.742}, "sites": [["Sr", "2b", 0, 0, 0.25], ["Sr", "4f", "1/3", "2/3", 0.6009], ["B", "2c", "1/3", "2/3", 0.25], ["P", "2a", 0, 0, 0], ["O", "6h", 0.4845, 0.969, 0.25]], "relaxed_in": "r²SCAN", "starting_structure": "a measured one from the Crystallography Open Database"}, "ground_state": {"method": "r²SCAN", "program": "our DFT code", "energy_above_hull_meV_per_atom": 0, "magnetic_order": "none"}, "notes_on_the_results": {"notes": ["At a charge of +1, it has 4 Sr at 2.57 to 2.70 Å, where P had 8 Sr at 3.19 to 3.30 Å (of which 4 Sr are now 3.93 to 4.37 Å away), and lies 1.1 Å off the site. At a charge of 0, with one unpaired electron and 45% of the atoms' spin on one O and one Sr, it has 4 Sr at 2.45 to 2.67 Å, where P had 8 Sr at 3.19 to 3.30 Å (of which 4 Sr are now 4.21 to 4.64 Å away), and lies 1.6 Å off the site. At a charge of −1, it has 4 Sr at 2.38 to 2.69 Å and 1 B at 2.79 Å, where P had 8 Sr at 3.19 to 3.30 Å (of which 4 Sr are now 4.49 to 4.91 Å away), and lies 2.0 Å off the site.", "At a charge of 0 the defect can capture a hole from the valence-band top, which frees 1.70 eV. The atoms then move, by 3.0 amu^½ Å in mass-weighted distance, and give 0.74 eV to phonons, so the emission peaks at 0.96 eV. Of that relaxation, 0.28 eV is the correction for the cell's size, mostly for the ions' polarisation beyond it. The motion and its forces are only those within the cell. By the forces that set off that motion, the phonons' mean energy is 36 meV, and so the Huang–Rhys factor is 21. That makes the band 0.38 eV wide at half its height in the cold, and 0.50 eV at 300 K. The two states' parabolas cross 0.31 eV up, which is the classical barrier to capture without light. Any error in HSE06's gap passes into these energies. Stiff modes rule the phonons' mean energy, so the Huang–Rhys factor is a lower bound. The hole is taken from its band's edge, though by this method it first traps itself in this crystal, by 0.20 eV, which would lower the zero-phonon line by as much. In our tests in GaN, this method's emission peaks were 0.15 to 0.9 eV too low.", "At a charge of −1 it has moved so far that it is really an interstitial beside a vacancy. Only the nearest neighbours are listed, so longer bonds may be left out. HSE06 often makes so wide a gap too narrow, by a few tenths of an eV or, in the widest, by over 2 eV, so levels may lie further from one edge or both than is given, and one just inside the true gap may be missed. The edges' error also passes into the formation energies of charged states, and of those with a shallow or localised carrier."]}, "run_times": {"this_property": ["Our DFT code, r²SCAN single point (16 atoms, 50 k-points): 11 s on 4 vCPUs (AMD EPYC).", "Our DFT code, HSE06 single point with band energies (16 atoms, 50 k-points, bands at 2 k-points): 55 s on 16 vCPUs (AMD EPYC).", "Our DFT code, r²SCAN single point with band energies (16 atoms, 108 k-points, bands at 4 k-points): 12 s on 4 vCPUs (AMD EPYC).", "Our DFT code, r²SCAN DFPT Γ-point phonons, permittivity and Born charges with their ground state (16 atoms, 75 k-points, further k-points of its own for the field's response): 39 s on 16 vCPUs (AMD EPYC).", "pydefect, finite-size charge corrections, 13 runs: 2 to 3 s each on 4 vCPUs (AMD EPYC), summing to 27 s.", "Its runs, timed or not, include those on the perfect crystal, and any on an element, but not those behind its hull of competing phases."]}}